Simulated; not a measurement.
{"formula": "BaAgAsTe3", "space_group": "P2_1/m", "property": "relaxed structure and formation energy", "method": {"name": "r²SCAN+rVV10", "program": "dft"}, "notes": ["A learned potential took the relaxation's first steps, and DFT finished it. No distortion of lower symmetry was looked for, except any that an order of spins or orbitals brings, so the crystal may be unstable against one.", "The values with spin–orbit coupling rest on a further run, with no atom moved. All the others leave it out.", "The hull is built from a list of measured and predicted phases of these elements, in the same method. Most of those were relaxed by a learned potential and then loosely by DFT, which in a few left the potential's cell as it was.", "In our tests the cohesive energies of 22 transition metals missed by 0.4 eV per atom on average, and a compound carries its elements' errors in proportion.", "A label such as Te1 counts that element's sites, in the structure's order.", "Our list of phases has no other structure of this formula, so none was compared.", "r²SCAN+rVV10 puts Cu's and Ag's filled d levels too high, so such a compound's gap is typically 0.6 to 1.1 eV too narrow, and can close."], "caution": "Some of these results are doubtful; see the notes after them.", "structure": {"cell": {"a": 8.475, "b": 4.437, "c": 10.181, "beta": 106.82}, "sites": [["Ag", "2e", 0.0761, 0.25, 0.0918], ["Ba", "2e", 0.225, 0.25, 0.7827], ["As", "2e", 0.6803, 0.25, 0.6315], ["Te", "2e", 0.1023, 0.25, 0.3832], ["Te", "2e", 0.5459, 0.25, 0.3562], ["Te", "2e", 0.7265, 0.25, 0.95]], "relaxed_in": "r²SCAN+rVV10", "before_relaxation": {"source": "a calculated one from the Alexandria database", "space_group": "P2_1/m", "cell": {"a": 8.881, "b": 4.464, "c": 10.061, "beta": 105.36}, "sites": [["Ag", "2e", 0.0739, 0.25, 0.0912], ["Ba", "2e", 0.2024, 0.25, 0.7705], ["As", "2e", 0.6717, 0.25, 0.6318], ["Te", "2e", 0.1183, 0.25, 0.3884], ["Te", "2e", 0.5443, 0.25, 0.3505], ["Te", "2e", 0.7387, 0.25, 0.9555]]}}, "values": {"formation_energy_eV_per_atom": -0.686, "energy_above_hull_meV_per_atom": 66, "cohesive_energy_eV_per_atom": 3.35, "band_gap_eV": 0.31, "gap_is_direct": false, "least_direct_gap_eV": 0.57, "density_g_per_cm3": 6.37, "volume_Å3_per_atom": 30.54, "magnetic_order": "none", "formation_energy_with_spin_orbit_eV_per_atom": -0.681, "band_gap_with_spin_orbit_eV": 0.24, "least_direct_gap_with_spin_orbit_eV": 0.5, "dimensions_of_bonding": 3, "is_polar": false, "nearest_neighbours_Å": {"As–Te": 2.7, "Ag–Te": 2.88, "Ba–Te": 3.44}, "neighbours": {"Ag": "4 Te (2 at 2.88, 1 at 2.90 and 1 at 2.91 Å), 2 Ag at 2.95 Å and 1 Ba at 3.71 Å [AgTe₄ tetrahedron, angles 101 to 119°]", "Ba": "8 Te at 3.44 to 4.10 Å and 3 Ag (1 at 3.71 and 2 at 3.87 Å)", "As": "6 Te at 2.70 to 3.15 Å", "Te1": "1 Ag at 2.91 Å, 2 As at 2.92 Å and 3 Ba (2 at 3.57 and 1 at 3.90 Å)", "Te2": "3 As (1 at 2.70 and 2 at 2.96 Å) and 2 Ba at 3.50 Å", "Te3": "3 Ag (2 at 2.88 and 1 at 2.90 Å), 1 As at 3.15 Å and 3 Ba (2 at 3.44 and 1 at 4.10 Å)"}, "shortest_distances_of_other_pairs_Å": {"Ba–As": 4.42}, "lowest_mixture_of_other_formulas": [{"formula": "Ba3Ag2Te6", "space_group": "Imm2", "share_of_atoms": 0.611, "formation_energy_eV_per_atom": -1.217, "structure_is_from": "our own calculations"}, {"formula": "As2Te3", "space_group": "C2/m", "share_of_atoms": 0.232, "formation_energy_eV_per_atom": -0.007, "structure_is_from": "the Materials Project"}, {"formula": "Ag2Te", "space_group": "P2_1/c", "share_of_atoms": 0.083, "formation_energy_eV_per_atom": -0.081, "structure_is_from": "the Materials Project"}, {"formula": "As", "share_of_atoms": 0.074}], "energy_above_that_mixture_meV_per_atom": 66}, "notes_on_the_results": {"notes": ["With a gap as narrow as this crystal's, r²SCAN+rVV10 can put the wrong valley lowest, as it does in Ge.", "Through its 2 As, Te1 shares an edge with 1 Te, and corners with 8 Te (Te–As–Te 92 to 179°). Through its 3 As, Te2 shares edges with 3 Te, and corners with 9 Te (Te–As–Te 81 to 179°). Through its 1 As, Te3 shares corners with 5 Te (Te–As–Te 81 to 163°). That count leaves out Ag and Ba.", "The formation energy is relative to fcc Ag, bcc Ba, grey As and trigonal Te.", "No moments survive from a start with parallel spins.", "The band gap is indirect, from Γ to the zone-boundary point k = (0.5, 0, 0). The least direct gap lies at the zone-boundary point k = (0.5, 0, −0.5). Here k is in the reciprocal axes of the conventional cell."], "on_the_method": {"known_error": "On compounds with a large volume per atom in our tests, it missed measured formation enthalpies by 0.06 eV per atom and volumes by 1.7% on average. Its competing phases and elements may have used any of our builds. Put on one zero, their energies agreed within 0.13 meV per atom in nine of ten, but about one magnetic run in fifty ended in another state."}}, "run_times": {"relaxation_and_ground_state": ["The learned potential PET-MAD, first guess at the structure, which DFT may not use (12 atoms): 16 s on 4 vCPUs (Intel Xeon).", "r²SCAN+rVV10 single point, 4 runs (12 atoms): from 10 s (36 k-points, light settings) to 21 s (30 k-points, spin-polarised) on 4 vCPUs (AMD EPYC), summing to 62 s.", "r²SCAN+rVV10 single point, 2 runs (12 atoms): 9 s (120 k-points) and 12 s (144 k-points) on 16 vCPUs (AMD EPYC).", "r²SCAN+rVV10 relaxation (12 atoms, 48 k-points, 11 steps): 26 s on 16 vCPUs (AMD EPYC).", "r²SCAN+rVV10 single point with band energies, 2 runs (12 atoms, 60 k-points): 9 s (bands at 28 k-points) and 22 s (bands at 112 k-points) on 16 vCPUs (AMD EPYC).", "r²SCAN+rVV10+SOC single point with band energies (12 atoms, 36 k-points, bands at 12 k-points): 14 s on 16 vCPUs (AMD EPYC).", "Together these used 30 vCPU-minutes."]}}